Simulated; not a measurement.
{"material": "amorphous In₈₀Sn₂₀ oxide", "family": "amorphous oxide semiconductors", "design": {"base": "In", "second": "Sn", "second_percent": 20, "third": null, "third_percent": 0, "fourth": null, "fourth_percent": 0}, "nominal_atomic_percent": {"In": 30.77, "O": 61.54, "Sn": 7.69}, "method": "One cell of this glass, which learned potentials quenched from the melt and DFT then relaxed. One cell's values scatter about the glass's. Springs kept the hot anions from pairing. So fast a quench leaves more disorder than a real glass has, and the composition may really crystallise or unmix. VASP then calculated the cells in r²SCAN+rVV10 at one k-point, without spin. A cell counts as relaxed if no force is over 0.15 eV/Å. A learned potential proposes how the ions follow a strain or a field, and directions in which it slides are pinned. That can leave one cell's modulus a fifth too high. The moduli are Voigt's averages, an upper bound. Neighbours are counted within 1.32 times the cation's usual distance to its three nearest anions, and their means are over the cations. The mean bond length averages each kind of bond's median. The formation energy is from the elements' crystals and molecules, whose runs had their own cutoff and k-meshes, with no correction. The electrons' responses are plain r²SCAN's. The spectrum is of independent electrons on a finer mesh, with the empty bands raised by HSE06's shift. Tauc's line is fitted where α is 30,000 to 200,000 per cm, and no gap is given where it ends well below the cells' lowest transitions. The index is at 633 nm, from ε∞ in a finite field, with that spectrum's dispersion.", "check_against_measurements": {"summary": "Against measurements on dense films and bulk glasses of oxides and oxynitrides, this method's mean error, and its root-mean-square error in a change, were: density 1% low and 5% (45 cases); Young's modulus 18% low and 21% (29 cases); index 1% high and 3% (34 cases); dielectric constant κ 3% low and 37% (76 cases); Tauc gap 13% low and 23% (31 cases, and 1 with no value). Over amorphous materials of all sorts, they were 1% high and 2% for 50 bond lengths, and 1% high and 13% for 53 coordination numbers. No formation energy or thermal conductivity was compared.", "properties": {"density": {"bar": "met", "least_change_taken_as_resolved": "12%"}, "Young's modulus": {"bar": "missed, with an error in a change of 21% (23% among films), against a bar of 11% and 64% for predicting no change", "least_change_taken_as_resolved": "26%"}, "refractive index": {"bar": "missed, with an error in a change of 4.1% among films, against a bar of 3.5% and 19% for predicting no change", "least_change_taken_as_resolved": "7%"}, "dielectric constant κ": {"bar": "missed, with an error in a change of 37% (45% among films), against a bar of 15% and 90% for predicting no change", "least_change_taken_as_resolved": "57%"}, "mean bond length": {"bar": "missed, with an error in a change of 2.7% among films, against a bar of 2% and 22% for predicting no change", "least_change_taken_as_resolved": "4%"}, "mean coordination number": {"bar": "missed, with an error in a change of 13% (15% among films), against a bar of 10% and 69% for predicting no change", "least_change_taken_as_resolved": "17%"}}}, "atoms_in_the_cell": {"In": 30, "O": 59, "Sn": 7}, "density_g_per_cm3": 6.975, "youngs_modulus_gpa": 132.144, "mean_coordination": 5.892, "mean_bond_length_angstrom": 2.156, "formation_energy_ev_per_atom": -1.791, "bulk_modulus_gpa": 120.551, "shear_modulus_gpa": 50.157, "failures": [], "structure_from_the_learned_potential": {"cubic_cell_side_angstrom": 10.781, "positions_angstrom": {"In": [[3.506, 2.714, 3.97], [1.286, 10.542, 4.236], [1.872, 6.466, 9.361], [7.185, 0.126, 8.556], [3.397, 7.956, 4.338], [5.574, 8.456, 10.336], [0.127, 0.879, 8.368], [6.642, 1.272, 4.062], [8.035, 3.178, 9.535], [0.714, 7.828, 6.184], [9.757, 8.71, 9.347], [9.346, 5.647, 5.031], [8.071, 6.075, 7.844], [0.249, 3.833, 8.192], [2.297, 8.308, 1.299], [2.986, 4.946, 6.393], [8.606, 9.502, 5.933], [4.979, 5.222, 9.103], [1.438, 5.3, 3.496], [2.465, 9.493, 9.196], [9.455, 3.179, 2.31], [5.778, 2.773, 6.904], [5.928, 2.773, 1.127], [4.103, 10.539, 6.552], [1.565, 3.505, 0.592], [7.285, 5.783, 1.56], [10.101, 5.999, 0.454], [0.383, 0.097, 1.082], [6.11, 8.416, 3.392], [7.484, 10.78, 1.073]], "O": [[4.632, 4.093, 5.385], [6.79, 4.354, 8.359], [9.397, 10.209, 7.824], [2.939, 3.985, 2.197], [2.153, 6.603, 5.221], [2.786, 6.643, 2.456], [10.664, 6.821, 3.903], [8.837, 7.28, 1.55], [3.821, 9.191, 2.674], [9.175, 6.746, 9.424], [5.357, 10.302, 0.424], [0.703, 7.59, 0.098], [3.279, 5.263, 10.499], [4.957, 1.759, 2.712], [0.58, 4.87, 10.043], [5.187, 1.05, 8.15], [7.074, 3.241, 5.225], [2.478, 0.453, 8.013], [8.534, 4.353, 0.632], [0.046, 2.127, 6.721], [5.661, 4.456, 2.657], [6.945, 9.285, 7.182], [2.485, 0.986, 3.173], [9.259, 4.465, 6.904], [5.074, 6.686, 3.938], [7.658, 2.035, 2.273], [9.441, 7.278, 6.481], [7.725, 1.943, 7.58], [5.022, 8.866, 5.402], [9.905, 2.482, 9.356], [2.388, 9.462, 5.604], [9.327, 10.142, 1.839], [1.99, 3.818, 4.883], [4.836, 1.354, 5.397], [7.051, 1.59, 10.424], [5.695, 7.173, 1.346], [0.192, 4.71, 1.95], [9.727, 3.588, 4.359], [0.313, 10.253, 9.886], [4.055, 6.374, 7.534], [6.234, 7.054, 8.932], [1.103, 8.193, 8.211], [8.067, 8.457, 4.149], [6.704, 6.32, 6.222], [8.381, 0.76, 5.131], [6.418, 10.344, 2.856], [0.847, 9.249, 2.551], [10.494, 9.415, 4.932], [4.055, 3.527, 8.032], [7.826, 5.607, 3.625], [4.033, 1.99, 0.28], [4.391, 9.176, 8.16], [1.708, 2.497, 9.483], [2.45, 10.414, 0.524], [0.245, 2.063, 1.486], [7.704, 9.524, 10.087], [1.363, 5.416, 7.559], [3.406, 7.959, 10.305], [5.772, 4.672, 0.219]], "Sn": [[9.711, 8.448, 2.992], [3.986, 0.247, 1.725], [5.504, 7.798, 7.108], [4.233, 5.496, 1.547], [3.558, 1.868, 9.115], [6.161, 5.1, 4.592], [8.969, 2.538, 5.966]]}}, "structure_relaxed_by_dft": {"cubic_cell_side_angstrom": 10.751, "positions_angstrom": {"In": [[3.5, 2.692, 3.969], [1.261, 10.536, 4.261], [1.88, 6.453, 9.322], [7.178, 0.13, 8.537], [3.373, 7.94, 4.317], [5.56, 8.443, 10.298], [0.129, 0.868, 8.339], [6.638, 1.268, 4.042], [8.016, 3.186, 9.497], [0.711, 7.77, 6.182], [9.739, 8.677, 9.328], [9.305, 5.637, 5.024], [8.039, 6.058, 7.823], [0.25, 3.829, 8.162], [2.289, 8.286, 1.295], [2.97, 4.92, 6.386], [8.577, 9.464, 5.926], [4.954, 5.208, 9.088], [1.425, 5.259, 3.506], [2.453, 9.471, 9.173], [9.435, 3.186, 2.3], [5.765, 2.771, 6.882], [5.917, 2.767, 1.109], [4.089, 10.51, 6.53], [1.59, 3.507, 0.584], [7.271, 5.778, 1.541], [10.082, 5.985, 0.447], [0.395, 0.106, 1.094], [6.099, 8.384, 3.367], [7.478, 0.006, 1.069]], "O": [[4.62, 4.082, 5.375], [6.745, 4.333, 8.312], [9.365, 10.175, 7.809], [2.937, 3.974, 2.221], [2.158, 6.569, 5.207], [2.757, 6.625, 2.456], [10.638, 6.8, 3.91], [8.821, 7.27, 1.551], [3.83, 9.163, 2.656], [9.136, 6.719, 9.409], [5.345, 10.286, 0.425], [0.691, 7.589, 0.092], [3.26, 5.227, 10.491], [4.95, 1.752, 2.701], [0.592, 4.863, 10.003], [5.169, 1.051, 8.128], [7.061, 3.227, 5.189], [2.459, 0.455, 7.97], [8.518, 4.344, 0.617], [0.062, 2.109, 6.686], [5.649, 4.435, 2.64], [6.903, 9.272, 7.158], [2.47, 0.978, 3.167], [9.227, 4.444, 6.898], [5.045, 6.652, 3.906], [7.652, 2.032, 2.253], [9.396, 7.262, 6.487], [7.709, 1.936, 7.542], [5.004, 8.834, 5.381], [9.876, 2.469, 9.321], [2.379, 9.435, 5.595], [9.313, 10.128, 1.856], [1.979, 3.776, 4.893], [4.823, 1.35, 5.379], [7.036, 1.585, 10.374], [5.674, 7.165, 1.338], [0.197, 4.71, 1.938], [9.73, 3.586, 4.346], [0.303, 10.235, 9.873], [4.011, 6.366, 7.538], [6.222, 7.027, 8.901], [1.086, 8.183, 8.192], [8.044, 8.403, 4.147], [6.665, 6.296, 6.196], [8.385, 0.749, 5.097], [6.425, 10.31, 2.851], [0.864, 9.226, 2.571], [10.459, 9.382, 4.937], [4.018, 3.528, 8.006], [7.813, 5.57, 3.598], [4.008, 2.002, 0.276], [4.372, 9.154, 8.149], [1.691, 2.488, 9.444], [2.452, 10.388, 0.511], [0.261, 2.074, 1.484], [7.688, 9.484, 10.07], [1.324, 5.44, 7.51], [3.4, 7.914, 10.276], [5.775, 4.67, 0.207]], "Sn": [[9.695, 8.429, 2.995], [3.971, 0.249, 1.727], [5.476, 7.773, 7.087], [4.216, 5.492, 1.565], [3.541, 1.863, 9.082], [6.144, 5.079, 4.566], [8.956, 2.526, 5.94]]}}, "run_times": ["melt and quench on the learned potential PET-MAD-S 1.6, 3 runs (99 atoms): 3,208 to 3,982 s each on 16 vCPUs (AMD EPYC, Intel Xeon).", "r²SCAN+rVV10 relaxation in VASP, 6 runs (96 to 99 atoms): 483 to 2,304 s each on 16 vCPUs (AMD EPYC, Intel Xeon).", "r²SCAN response to a field in VASP, 4 runs (96 to 99 atoms): 1,564 to 3,455 s each on 16 vCPUs (AMD EPYC, Intel Xeon).", "r²SCAN+rVV10 force constants in VASP, 4 runs (96 to 99 atoms): 760 to 1,295 s each on 16 vCPUs (AMD EPYC, Intel Xeon).", "r²SCAN+rVV10 elastic constants in VASP, 6 runs (96 to 99 atoms): 1,526 to 2,085 s each on 16 vCPUs (AMD EPYC, Intel Xeon).", "HSE06 levels in VASP, 4 runs (96 to 99 atoms): 238 to 366 s each on 16 vCPUs (AMD EPYC, Intel Xeon).", "r²SCAN optical spectrum in VASP, 4 runs (96 to 99 atoms): 1,062 to 2,415 s each on 16 vCPUs (AMD EPYC, Intel Xeon).", "melt and quench on the learned potential PET-MAD-S 1.6 (with VASP's single points, to correct its pressure), 3 runs (96 atoms): 2,358 to 6,935 s each on 16 vCPUs (AMD EPYC)."]}